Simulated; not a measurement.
{"formula": "SbAsO3", "space_group": "P2_1/c", "property": "core-level binding energy in X-ray photoemission", "of": {"line": "O 1s"}, "method": {"name": "HSE06 without the valence electrons' spin–orbit coupling, with a core electron taken out of one atom in a supercell of 80 atoms, and the valence electrons relaxed (ΔSCF)", "program": "dft", "known_error": "In our tests without moments, this calculation in HSE06 missed 25 measured lines of B to Ti by 0.45 eV on average, mostly on the low side."}, "notes": ["The hole leaves the supercell charged. The DFT code adds 0.43 eV for its periodic images, with the electrons' permittivity of 4.0 to 4.6 that it gives in r²SCAN.", "Counted from the valence band's top, an energy tells as much of that top as of the atom's charge, and a spectrum that is counted from the Fermi level would lie higher.", "The sites of O are numbered as the structure lists them, and a value without a site is the mean over its atoms.", "The energies are the calculation's own, with no measured line to set their scale. In the supercell, the DFT code's search for a lower state of the electrons was off. Satellites, vibrations and surfaces are left out.", "The remaining notes are on the crystal's structure and ground state.", "The gap in r²SCAN+rVV10 is typically 20 to 30% too narrow, by our tests."], "structure": {"cell": {"a": 4.553, "b": 13, "c": 6.735, "beta": 127.26}, "sites": [["Sb", "4e", 0.1846, 0.1444, 0.1772], ["As", "4e", 0.2801, 0.094, 0.7442], ["O", "4e", 0.0162, 0.5935, 0.6658], ["O", "4e", 0.1369, 0.2102, 0.5687], ["O", "4e", 0.3452, 0.6396, 0.4526]], "relaxed_in": "r²SCAN+rVV10", "starting_structure": "a measured one from the Crystallography Open Database"}, "values": {"binding_energy_from_the_valence_band_top_eV": 527.86, "binding_energy_from_the_valence_band_top_by_site_eV": {"O1": 527.81, "O2": 527.9, "O3": 527.86}, "counted_from": "the valence band's top"}, "ground_state": {"method": "r²SCAN+rVV10", "program": "dft", "energy_above_hull_meV_per_atom": 0, "magnetic_order": "none"}, "notes_on_the_results": {"notes": ["The same calculation in plain r²SCAN gives a mean of 529.01 eV. Part of that difference is the core's own, and alike in all of the element's crystals."]}, "run_times": {"this_property": ["HSE06 single point (20 atoms, 16 k-points): 18 s on 16 vCPUs (AMD EPYC).", "r²SCAN DFPT permittivity and Born charges with their ground state (20 atoms, 30 k-points, further k-points of its own for the field's response): 19 s on 16 vCPUs (AMD EPYC).", "pydefect, image-charge correction: 3 s on 4 vCPUs (AMD EPYC).", "HSE06 ΔSCF core-level binding energy from a ground state and a spin-polarised core-hole run, 3 runs (80 atoms, 4 k-points): 49 to 65 min each on 32 vCPUs (AMD EPYC), summing to 2.9 h.", "r²SCAN+rVV10 single point (20 atoms, 16 k-points): 11 s on 4 vCPUs (AMD EPYC).", "r²SCAN single point (20 atoms, 16 k-points): 4 s on 4 vCPUs (AMD EPYC).", "r²SCAN ΔSCF core-level binding energy from a ground state and a spin-polarised core-hole run, 3 runs (80 atoms, 4 k-points): 95 s to 1.9 min each on 16 vCPUs (AMD EPYC), summing to 5.2 min.", "Together these used 95 vCPU-hours."]}}